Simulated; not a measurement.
{"material": "MgB₂ on 6H-SiC(0001)", "family": "contacts to silicon carbide", "design": {"semiconductor": "6H-SiC", "face": "(0001)", "contact": "MgB2"}, "name": "MgB₂ on 6H-SiC(0001)", "semiconductor": "6H-SiC", "semiconductor_face": "(0001)", "contact": "MgB2", "contact_structure": "relaxed from COD 1000026", "contact_space_group": "P6/mmm", "spin": "none, so any magnetic order is left out", "terminating_element": null, "segregated_element": null, "method": "Periodic cells of alternating semiconductor and contact, each with two interfaces and its own orientation of the contact, which takes the strain. The learned potential PET-MAD chose each cell's endings and arrangement. Our DFT code then relaxed all but the semiconductor's middle in r²SCAN (PAW, 480 eV). A barrier joins r²SCAN's Fermi level to the bulk's HSE06 band edges through the electrostatic potential in that middle, with spin–orbit coupling in the valence edge. It is the named face's, and the interface energy is the mean of that face's and the opposite one's. The interface energy is against the bulk semiconductor and the strained contact, whose strain energy is the learned potential's, at the chemical potentials given, which are in the middle of any range that is left free, and against the pure element for any added atoms. That with no reservoir has each cell at the potentials that favour it least, of those that the two crystals allow. A relaxation has settled once its forces are under 0.12 eV/Å and the next step promises under 0.03 eV, or once they are under 0.35 eV/Å and two steps have gained under 0.03 eV.", "check_against_measurements": {"summary": "This method failed its comparison with measurements on such contacts. Against 8 published barriers of cleanly laid or reacted contacts on bare 6H-SiC, it was 0.39 eV off (root mean square), and 0.18 eV too high on average. Seven more, on oxygen-covered 3C-SiC, were 0.71 eV too low. Over all 15, the difference between two contacts was 0.51 eV off, which is worse than the 0.41 eV of predicting none, and had the right sign in only 12 of 23 pairs that differ by 0.2 eV or more. Most compounds, and interface energies, are unchecked. The calculated gaps are 0.11 to 0.14 eV under the measured ones in Hara's thesis (Kyoto University). So these values are this method's, and aren't known to be a real contact's.", "properties": {}}, "notes": ["with one cell, the barrier is that of the arrangement found, and another search could give a different one", "on this polar face the barrier is rough, as the potential's slope in the semiconductor's middle is followed in a straight line to the face", "every interface is clean and at 0 K; the search lets the outer 3 to 4 Å of each crystal mix, which for a reactive metal can take up most or all of the contact, as that may be only 11 Å thick", "the search is short and can miss the lowest arrangement, and the barriers have no image lowering or band bending", "the k-mesh is shifted to leave out the zone's centre, so states at a band's very edge aren't sampled; a negative barrier means that the Fermi level lies in the band, and its size is rough", "VASP supplied the band edges' small steps from the k-mesh to the true extrema, and the spin–orbit shift", "the search could add or remove outer atoms, so the element that meets the contact needn't be the one that usually ends this face"], "electron_barrier_eV": 1.78, "hole_barrier_eV": 1.13, "hse06_band_gap_eV": 2.91, "interface_energy_J_per_m2": 0.98, "interface_energy_with_no_reservoir_J_per_m2": 0.98, "values_are": "means over the cells", "cells_without_a_result": 0, "barrier_standard_error_eV": 0.27, "barrier_standard_error_is": "from the 0.27 eV by which such a contact's cells usually scatter", "chemical_potentials_against_the_elements_eV": {"Si": -0.36, "C": -0.36, "Mg": -0.27, "B": -0.14}, "cells": [{"contact_face": "(0001)", "contact_strains_percent": [0.2, 0.2], "area_angstrom2": 24.6, "formula": "C27B24Mg12Si27", "electron_barrier_eV": 1.78, "hole_barrier_eV": 1.13, "interface_energy_J_per_m2": 0.98, "rough_electron_barrier_at_the_opposite_face_eV": 1.62, "k_mesh": [6, 6, 1], "largest_force_eV_per_angstrom": 0.119, "relaxation_settled": true, "thickest_mixed_layer_angstrom": 0.0, "contact_atoms": 36, "contact_atoms_over_3.6_angstrom_from_the_semiconductors": 24, "structure_from_the_learned_potential": {"lattice_angstrom": [[0.0, 5.329, 0.0], [-4.615, -2.664, 0.0], [0.006, -0.016, 36.618]], "species": ["B", "B", "B", "B", "B", "B", "Mg", "Mg", "Mg", "C", "C", "C", "Si", "Si", "Si", "C", "C", "C", "Si", "Si", "Si", "C", "C", "C", "Si", "Si", "Si", "C", "C", "C", "Si", "Si", "Si", "C", "C", "C", "Si", "Si", "Si", "C", "C", "C", "Si", "Si", "Si", "C", "C", "C", "Si", "Si", "Si", "C", "C", "C", "Si", "Si", "Si", "C", "C", "C", "Si", "Si", "Si", "B", "B", "B", "B", "B", "B", "Mg", "Mg", "Mg", "B", "B", "B", "B", "B", "B", "Mg", "Mg", "Mg", "B", "B", "B", "B", "B", "B", "Mg", "Mg", "Mg"], "cartesian_positions_angstrom": [[-1.54, 0.893, -13.834], [-0.002, 3.557, -13.834], [-3.078, -1.772, -13.834], [-1.541, -0.883, -13.81], [-3.079, 1.782, -13.81], [-0.002, 1.782, -13.81], [0.0, 0.004, -12.084], [-3.076, 0.004, -12.084], [-1.538, 2.668, -12.084], [-1.54, 0.887, -10.426], [-3.078, 3.551, -10.426], [-4.617, 0.886, -10.426], [-3.078, 1.775, -9.762], [-1.54, 4.44, -9.762], [-4.616, -0.89, -9.762], [-3.078, 1.775, -7.872], [-0.001, 1.775, -7.872], [-1.539, -0.89, -7.872], [-0.001, -0.001, -7.238], [-1.539, 2.663, -7.238], [-3.077, -0.001, -7.238], [-3.078, -0.0, -5.344], [-0.002, -0.0, -5.344], [-1.539, 2.664, -5.344], [-0.001, 1.776, -4.721], [-1.54, 4.44, -4.721], [-3.078, 1.776, -4.721], [0.0, 1.776, -2.831], [-1.538, 4.441, -2.831], [-3.077, 1.776, -2.831], [-1.538, 0.888, -2.204], [-3.077, -1.776, -2.204], [0.0, 3.553, -2.204], [-1.538, 0.888, -0.317], [-3.077, -1.776, -0.317], [0.0, 3.553, -0.317], [-3.077, 0.0, 0.314], [0.0, 0.0, 0.314], [-1.538, 2.664, 0.314], [-3.077, 0.0, 2.206], [0.0, 0.0, 2.206], [-1.538, 2.664, 2.206], [-1.538, 0.888, 2.831], [-3.077, -1.776, 2.831], [0.0, 3.553, 2.831], [-1.539, 0.888, 4.716], [-3.077, -1.775, 4.716], [0.001, 3.553, 4.716], [-0.001, 1.777, 5.351], [-1.538, 4.441, 5.352], [-3.077, 1.778, 5.351], [-4.616, -0.886, 7.232], [-3.077, 1.778, 7.232], [-1.539, 4.443, 7.233], [-4.615, 2.667, 7.876], [-3.078, 0.002, 7.876], [-1.539, 2.666, 7.876], [-4.617, 2.667, 9.76], [-3.078, 0.004, 9.76], [-1.539, 2.668, 9.76], [-3.078, 1.78, 10.408], [-4.616, -0.885, 10.407], [-1.54, 4.444, 10.408], [-3.076, 3.549, 12.465], [-4.614, 0.884, 12.465], [-1.538, 0.885, 12.465], [-4.616, -0.89, 12.466], [-3.078, 1.775, 12.466], [-1.539, 4.44, 12.466], [-3.078, -0.002, 14.15], [-4.616, 2.663, 14.15], [-1.539, 2.663, 14.15], [-4.613, 0.884, 15.88], [-1.537, 0.884, 15.88], [-3.075, 3.548, 15.88], [-3.076, 1.772, 15.893], [-4.614, -0.892, 15.893], [-1.538, 4.437, 15.893], [-4.614, 2.66, 17.619], [-1.537, 2.66, 17.619], [-3.076, -0.004, 17.619], [-4.612, 0.88, 19.35], [-1.535, 0.88, 19.35], [-3.073, 3.544, 19.35], [-3.074, 1.769, 19.339], [-4.612, -0.896, 19.339], [-1.536, 4.433, 19.339], [-4.612, 2.656, 21.077], [-1.536, 2.656, 21.077], [-3.074, -0.008, 21.077]]}, "structure_relaxed_in_r2scan": {"lattice_angstrom": [[0.0, 5.329, 0.0], [-4.615, -2.664, 0.0], [0.009, -0.011, 36.75]], "species": ["B", "B", "B", "B", "B", "B", "Mg", "Mg", "Mg", "C", "C", "C", "Si", "Si", "Si", "C", "C", "C", "Si", "Si", "Si", "C", "C", "C", "Si", "Si", "Si", "C", "C", "C", "Si", "Si", "Si", "C", "C", "C", "Si", "Si", "Si", "C", "C", "C", "Si", "Si", "Si", "C", "C", "C", "Si", "Si", "Si", "C", "C", "C", "Si", "Si", "Si", "C", "C", "C", "Si", "Si", "Si", "B", "B", "B", "B", "B", "B", "Mg", "Mg", "Mg", "B", "B", "B", "B", "B", "B", "Mg", "Mg", "Mg", "B", "B", "B", "B", "B", "B", "Mg", "Mg", "Mg"], "cartesian_positions_angstrom": [[-1.542, 0.892, -13.824], [-0.003, 3.556, -13.824], [-3.08, -1.773, -13.824], [-1.536, -0.888, -13.796], [-3.075, 1.776, -13.796], [0.002, 1.776, -13.796], [-0.001, 0.002, -12.054], [-3.078, 0.002, -12.054], [-1.539, 2.666, -12.054], [-1.539, 0.889, -10.425], [-3.076, 3.553, -10.425], [-4.615, 0.888, -10.425], [-3.077, 1.777, -9.758], [-1.538, 4.442, -9.759], [-4.615, -0.888, -9.758], [-3.077, 1.776, -7.869], [-0.001, 1.777, -7.869], [-1.539, -0.888, -7.869], [-0.0, 0.0, -7.238], [-1.539, 2.665, -7.238], [-3.077, -0.0, -7.238], [-3.077, 0.0, -5.344], [0.0, 0.0, -5.344], [-1.539, 2.665, -5.344], [-0.0, 1.777, -4.719], [-1.538, 4.441, -4.719], [-3.077, 1.777, -4.719], [0.0, 1.776, -2.831], [-1.538, 4.441, -2.831], [-3.077, 1.776, -2.831], [-1.538, 0.888, -2.204], [-3.077, -1.776, -2.204], [0.0, 3.553, -2.204], [-1.538, 0.888, -0.317], [-3.077, -1.776, -0.317], [0.0, 3.553, -0.317], [-3.077, 0.0, 0.314], [0.0, 0.0, 0.314], [-1.538, 2.664, 0.314], [-3.077, 0.0, 2.206], [0.0, 0.0, 2.206], [-1.538, 2.664, 2.206], [-1.538, 0.888, 2.831], [-3.077, -1.776, 2.831], [0.0, 3.553, 2.831], [-1.537, 0.887, 4.715], [-3.076, -1.777, 4.715], [0.001, 3.552, 4.715], [0.001, 1.775, 5.342], [-1.537, 4.44, 5.342], [-3.076, 1.775, 5.342], [-4.614, -0.889, 7.226], [-3.076, 1.776, 7.226], [-1.537, 4.44, 7.226], [-4.614, 2.664, 7.86], [-3.076, -0.001, 7.86], [-1.537, 2.664, 7.86], [-4.613, 2.663, 9.748], [-3.075, -0.002, 9.748], [-1.536, 2.662, 9.748], [-3.075, 1.775, 10.388], [-4.613, -0.89, 10.388], [-1.537, 4.439, 10.388], [-3.085, 3.554, 12.49], [-4.623, 0.89, 12.49], [-1.547, 0.89, 12.49], [-4.611, -0.892, 12.451], [-3.073, 1.772, 12.451], [-1.534, 4.436, 12.451], [-3.082, -0.0, 14.187], [-4.62, 2.664, 14.187], [-1.543, 2.664, 14.187], [-4.618, 0.887, 15.906], [-1.542, 0.887, 15.906], [-3.08, 3.551, 15.906], [-3.089, 1.78, 15.935], [-4.627, -0.884, 15.935], [-1.55, 4.444, 15.935], [-4.618, 2.662, 17.676], [-1.541, 2.662, 17.676], [-3.08, -0.002, 17.676], [-4.613, 0.884, 19.439], [-1.537, 0.884, 19.439], [-3.075, 3.548, 19.439], [-3.07, 1.769, 19.42], [-4.609, -0.895, 19.42], [-1.532, 4.434, 19.42], [-4.609, 2.657, 21.18], [-1.532, 2.657, 21.18], [-3.07, -0.008, 21.18]]}}], "run_times": ["structure search with the learned potential PET-MAD, 2 runs (90 to 217 atoms): 342 to 571 s each on 16 vCPUs (AMD EPYC, Intel Xeon).", "r²SCAN relaxation in our DFT code (90 atoms): 86 s on 16 vCPUs (Intel Xeon).", "r²SCAN single point in our DFT code (90 atoms): 124 s on 16 vCPUs (Intel Xeon)."]}